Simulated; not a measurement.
{"formula": "Sc2NiPtSb2", "space_group": "Pm", "property": "Bader charges", "method": {"name": "r²SCAN, with Bader's analysis of the density", "program": "our DFT code", "known_error": "In our tests on over 100 crystals, our DFT code's and VASP's mean charges of an element differed by 0.01 e in the median, and by about 0.3 e at most, in perchlorates, where our DFT code's match a calculation with all the electrons."}, "notes": ["Sites are numbered by element in the order of the structure's list, and are given only where an element's atoms differ by 0.05 e or more.", "A Bader charge is not an oxidation state: in a salt it's usually smaller, and in an alloy it also counts how the atoms share the space.", "Our own script averages the atoms' charges, and gives any maximum of the density on a bond between two like atoms of a non-metal or metalloid to those atoms.", "The values leave out spin–orbit coupling.", "The remaining notes are on the crystal's structure and ground state.", "The ground state's band edges weren't searched for again with spin–orbit coupling, so its gap with that may be too wide. The ground state's two gaps alone don't show whether spin–orbit coupling has inverted the bands.", "With spin–orbit coupling a gap in r²SCAN is usually too narrow, unless the bands are inverted, so it needn't be nearer the real one than the gap without."], "caution": "The crystal's structure or ground state is in some doubt; see the notes after the results.", "values": {"mean_charges_e": {"Sc": 1.6, "Ni": -0.83, "Pt": -1.58, "Sb": -0.39}, "charges_of_unlike_sites_e": {"Sc1": 1.55, "Sc2": 1.6, "Sc3": 1.62, "Sc4": 1.62, "Sc5": 1.6, "Sc6": 1.62, "Sc7": 1.58, "Sc8": 1.6, "Sb1": -0.21, "Sb2": -0.6, "Sb3": -0.37, "Sb4": -0.4, "Sb5": -0.56, "Sb6": -0.4, "Sb7": 0.0, "Sb8": -0.59}, "mean_basin_volumes_Å3": {"Sc": 11.3, "Ni": 17.2, "Pt": 25.8, "Sb": 27.5}}, "structure": {"cell": {"a": 7.633, "b": 4.397, "c": 14.588, "beta": 99.86}, "sites": [["Sc", "1a", 0, 0, 0], ["Sc", "1a", 0.2443, 0, 0.7513], ["Sc", "1a", 0.4929, 0, 0.5023], ["Sc", "1a", 0.7465, 0, 0.2438], ["Sc", "1b", 0.0025, 0.5, 0.5029], ["Sc", "1b", 0.2449, 0.5, 0.2439], ["Sc", "1b", 0.4996, 0.5, 0.0026], ["Sc", "1b", 0.7553, 0.5, 0.7542], ["Ni", "1a", 0.1847, 0, 0.5648], ["Ni", "1a", 0.6867, 0, 0.0607], ["Ni", "1a", 0.9383, 0, 0.8153], ["Ni", "1b", 0.185, 0.5, 0.0603], ["Pt", "1a", 0.4335, 0, 0.3103], ["Pt", "1b", 0.4366, 0.5, 0.8144], ["Pt", "1b", 0.6861, 0.5, 0.565], ["Pt", "1b", 0.9352, 0.5, 0.3108], ["Sb", "1a", 0.1237, 0, 0.3805], ["Sb", "1a", 0.3706, 0, 0.1178], ["Sb", "1a", 0.6349, 0, 0.8791], ["Sb", "1a", 0.8836, 0, 0.6309], ["Sb", "1b", 0.1168, 0.5, 0.878], ["Sb", "1b", 0.3633, 0.5, 0.6241], ["Sb", "1b", 0.6228, 0.5, 0.375], ["Sb", "1b", 0.8721, 0.5, 0.1182]], "relaxed_in": "r²SCAN", "starting_structure": "a calculated one from the Open Quantum Materials Database"}, "ground_state": {"method": "r²SCAN", "program": "our DFT code", "energy_above_hull_meV_per_atom": 14, "magnetic_order": "none"}, "notes_on_the_results": {"notes": ["The remaining notes are on the crystal's structure and ground state.", "Without spin–orbit coupling, a narrow gap in r²SCAN of a compound of Sb, Te, Hg or Tl can be too wide as well as too narrow."]}, "run_times": {"this_property": ["Our DFT code, r²SCAN single point with Bader charges (24 atoms, 84 k-points): 40 s on 16 vCPUs (AMD EPYC)."]}}